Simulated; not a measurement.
{"formula": "Cs3Na2PuBr9", "space_group": "P-3m1", "property": "refractive index and optical absorption", "method": {"name": "r²SCAN+rVV10 by independent particles, moved to HSE06's gap, without excitons, local fields, phonons or spin–orbit coupling", "program": "dft"}, "notes": ["The remaining notes are on the crystal's structure and ground state.", "A partly filled 5f shell has several states in r²SCAN, and a calculation can end in one that is up to 0.1 eV per atom above the lowest, with another gap and another ranking of the magnetic orders.", "r²SCAN puts the filled 5f levels of plutonium too high and the empty ones too low, so the real gap may be much wider than r²SCAN's, as it was by 1.5 to 2 eV in our tests of three dioxides.", "The ground state's two gaps alone don't show whether spin–orbit coupling has inverted the bands.", "r²SCAN+rVV10 can choose the wrong magnetic order, or give one to a crystal that really has none."], "caution": "Some of these results are doubtful; see the notes after them.", "values": {"refractive_index_at_589_nm": null, "onset_of_direct_absorption_at_1_per_μm_eV": null}, "structure": {"cell": {"a": 7.929, "c": 9.895}, "sites": [["Cs", "1a", 0, 0, 0], ["Cs", "2d", "1/3", "2/3", 0.2844], ["Na", "2d", "1/3", "2/3", 0.8484], ["Pu", "1b", 0, 0, 0.5], ["Br", "3e", 0.5, 0, 0], ["Br", "6i", 0.1628, 0.8372, 0.6617]], "relaxed_in": "r²SCAN+rVV10", "starting_structure": "a calculated one from the Alexandria database"}, "ground_state": {"method": "r²SCAN+rVV10", "program": "dft", "energy_above_hull_meV_per_atom": 46, "magnetic_order": "antiferromagnetic", "kind_of_order_is_decided_in_this_method": false}, "notes_on_the_results": {"notes": ["The unshifted direct gap is under 0.15 eV. The dipoles grow as one over that gap, and a shift doesn't shrink them, so the absorption near the edge can be far too high. So none of the figures in these notes is given as a value.", "Optical spectrum by independent particles, in the DFT code with r²SCAN+rVV10, without excitons, local fields, phonons or spin–orbit coupling. Every transition is moved up by 0.82 eV, which makes the least direct gap 0.96 eV, as in HSE06. That is also its band gap.", "The transition across r²SCAN+rVV10's least direct gap is forbidden or nearly so: its Kane energy 2|p|²/m is under 0.01 eV. No transition at that point up to 3.0 eV higher has a mean Kane energy of 1 eV.", "Averaged over polarisations, absorption reaches 1 per μm (10⁴ cm⁻¹) at 0.96 eV, which is at the band gap of 0.96 eV, and 10 per μm at 3.91 eV. At 589 nm (2.10 eV) it is 2.3 per μm.", "Some polarisation reaches 1 per μm at 0.96 eV, and each has done so by 1.26 eV. But they don't all reach it at once until 1.63 eV, so no spread is given. By axis, it is first reached at 0.96 eV across c and 1.26 eV along c.", "Up to 8 eV, the mean ε₂, smoothed by 0.1 eV, has 7 peaks, of which the lowest in energy and the most prominent are 1.0 at 1.8 eV, 0.74 at 2.7 eV, 2.1 at 6.1 eV and 3.3 at 7.5 eV.", "With the ions held, the mean permittivity is 3.47 in the static limit, for a long-wave index of 1.86 and a birefringence of 0.064. At 589 nm the mean refractive index is 1.65 (1.75 across c and 1.43 along c), with a birefringence of 0.325. That photon's energy lies above the direct gap, so the index there is the real part of a complex one, and can change fast with the wavelength. The mean index rises by 0.1907 from 656 to 486 nm, for an Abbe number of 3.4, which doesn't count, since the crystal absorbs at or near those wavelengths.", "Sunlight (AM1.5G) offers 50.3 mA/cm² above the band gap of 0.96 eV, of which a film 500 nm thick on a mirror, with no reflection at its front, absorbs 35.2. With only the radiative loss of a perfect absorber with that gap, the film's efficiency would be 21.6%.", "The shift exceeds the gap that it corrects, so the strength of the absorption near the edge is uncertain. In a magnet one shift for all transitions is crude, and those within an ion's own shell, which colour many such crystals, are missing. With Pu, spin–orbit coupling could lower the edge by anything from almost nothing to about 1.2 eV, and no value from this spectrum is corrected for that. If p, d or f levels of Pu form a band edge, spin–orbit coupling mixes them, which can brighten a weak or forbidden transition, though not one that parity forbids, and can shrink the spread between polarisations. r²SCAN+rVV10 misplaces the f levels of Pu, so the transitions from or to them are unreliable.", "The order of its spins splits polarisations that the given structure makes alike, so the spread of the onsets is unsure, and the birefringence may owe something to that order.", "The remaining notes are on the crystal's structure and ground state.", "The ground state's moments on plutonium are the spins alone, without the orbital moments that spin–orbit coupling brings. The real moments on plutonium, and their order, may be quite different, or they may vanish.", "The magnetic order is undecided, since the lowest states are too close to rank with confidence. The spins lie 7.9 Å or more apart and hardly couple, so they would be paramagnetic at all but the lowest temperatures."], "on_the_method": {"known_error": "Our tests don't cover a spectrum that fails its checks."}}, "run_times": {"this_property": ["HSE06 single point with band energies, 3 runs (30 atoms, 9 k-points, bands at 5 k-points, spin-polarised): 38 to 62 min each on 32 vCPUs (Intel Xeon), summing to 2.3 h.", "PBEsol+U single point, 2 runs (30 atoms, 4 k-points, spin-polarised): 73 s to 1.9 min each on 4 vCPUs (Intel Xeon).", "PBEsol+U single point (30 atoms, 4 k-points, spin-polarised): 2.3 min on 16 vCPUs (Intel Xeon).", "PBEsol+U search for the lowest filling of the orbitals (30 atoms, 4 k-points, spin-polarised, light settings): 18 min on 4 vCPUs (Intel Xeon).", "r²SCAN+rVV10 single point with independent-particle optics, 2 runs (30 atoms, 72 k-points, spin-polarised): 5.7 min (1 k-point for the optics, 64 empty bands) and 2.3 h (206 empty bands, k·p interpolation between the k-points) on 16 vCPUs (Intel Xeon).", "Together these used 115 vCPU-hours."]}}